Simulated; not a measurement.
{"material": "amorphous Si₁₅Sn₉Se₇₆", "family": "selector and phase-change alloys", "design": {"base": "Se", "second": "Si", "second_percent": 15, "third": "Sn", "third_percent": 9, "fourth": null, "fourth_percent": 0}, "nominal_atomic_percent": {"Se": 76.0, "Si": 15.0, "Sn": 9.0}, "method": "One cell of this glass, which learned potentials quenched from the melt and DFT then relaxed. One cell's values scatter about the glass's. The melts were cooled under a load, which was chosen to bring six trial glasses near their measured densities. So fast a quench leaves more disorder than a real glass has, and the composition may really crystallise or unmix. VASP then calculated the cells in r²SCAN+rVV10 at one k-point, without spin. A cell counts as relaxed if no force is over 0.15 eV/Å. A learned potential proposes how the ions follow a strain or a field, and directions in which it slides are pinned. That can leave one cell's modulus a fifth too high. The moduli are Voigt's averages, an upper bound. Neighbours are counted within 0.4 Å of the sum of their covalent radii but not across four-membered rings, and their means are over the atoms. The mean bond length averages each kind of bond's median. The formation energy is from the elements' crystals and molecules, whose runs had their own cutoff and k-meshes, with no correction. The electrons' responses are plain r²SCAN's. The spectrum is of independent electrons on a finer mesh, with the empty bands raised by HSE06's shift. Tauc's line is fitted where α is 100,000 to 400,000 per cm. The index is at 1550 nm, from that spectrum alone. The index leaves out the defects' absorption, below the Tauc gap or under 0.25 eV in r²SCAN. A nearly gapless cell's index can be a fifth from the others'.", "check_against_measurements": {"summary": "Against measurements on chalcogenide films and glasses, this method's mean error, and its root-mean-square error in a change, were: density 3% low and 4% (32 cases, and 1 with no value); Young's modulus 14% low and 20% (32 cases); index 7% high and 11% (18 cases); dielectric constant κ 4% high and 24% (8 cases, and 2 with no value); Tauc gap 22% low and 29% (27 cases). Over amorphous materials of all sorts, they were 1% high and 2% for 50 bond lengths, and 1% high and 13% for 53 coordination numbers. Between like materials the Tauc gap did no better than predicting no change. There were too few cases to judge dielectric constant κ. No formation energy or thermal conductivity was compared.", "properties": {"density": {"bar": "met", "least_change_taken_as_resolved": "10%"}, "Young's modulus": {"bar": "missed, with an error in a change of 20%, against a bar of 13% and 44% for predicting no change", "least_change_taken_as_resolved": "22%"}, "refractive index": {"bar": "missed, with an error in a change of 11%, against a bar of 3.5% and 22% for predicting no change", "least_change_taken_as_resolved": "13%"}, "mean bond length": {"bar": "missed, with an error in a change of 2.7% among films, against a bar of 2% and 22% for predicting no change", "least_change_taken_as_resolved": "4%"}, "mean coordination number": {"bar": "missed, with an error in a change of 13% (15% among films), against a bar of 10% and 69% for predicting no change", "least_change_taken_as_resolved": "17%"}}, "failed": {"Tauc gap, between like materials": "an error in a change of 29%, against a bar of 9% and 24% for predicting no change"}}, "atoms_in_the_cell": {"Se": 76, "Si": 15, "Sn": 9}, "density_g_per_cm3": 3.973, "youngs_modulus_gpa": 11.422, "mean_coordination": 2.52, "mean_bond_length_angstrom": 2.39, "formation_energy_ev_per_atom": -0.242, "bulk_modulus_gpa": 9.71, "shear_modulus_gpa": 4.38, "failures": [], "structure_from_the_learned_potential": {"cubic_cell_side_angstrom": 14.526, "positions_angstrom": {"Se": [[3.9, 6.228, 10.907], [13.125, 12.718, 8.393], [1.466, 12.478, 10.361], [10.622, 6.095, 10.728], [7.954, 11.035, 8.267], [5.245, 6.866, 7.532], [4.595, 10.525, 10.061], [1.767, 1.752, 5.129], [8.558, 3.147, 5.275], [11.872, 6.573, 7.114], [1.667, 5.486, 4.519], [12.726, 8.644, 1.889], [12.292, 0.729, 5.108], [8.137, 9.727, 5.223], [6.962, 3.068, 2.128], [10.027, 8.027, 13.711], [9.18, 4.267, 13.798], [11.146, 10.42, 10.328], [5.934, 13.276, 0.857], [4.768, 1.773, 12.736], [6.881, 13.571, 10.966], [1.683, 12.936, 5.812], [11.545, 0.141, 10.7], [11.926, 12.975, 4.589], [13.548, 5.878, 8.611], [0.166, 7.052, 11.732], [13.653, 9.255, 14.34], [0.02, 2.992, 2.107], [3.743, 14.211, 12.867], [1.755, 8.642, 2.692], [2.038, 8.223, 7.933], [12.293, 14.454, 0.904], [2.473, 11.053, 14.239], [6.946, 6.331, 4.039], [4.917, 3.683, 5.428], [9.157, 0.159, 3.177], [12.398, 5.473, 14.283], [8.759, 0.691, 14.197], [9.683, 11.359, 11.891], [2.451, 14.422, 1.727], [0.183, 13.392, 12.174], [6.498, 10.487, 13.375], [7.669, 8.108, 10.539], [2.944, 8.838, 13.611], [1.566, 0.672, 12.535], [1.303, 4.253, 13.658], [2.402, 4.397, 8.009], [0.944, 10.235, 10.702], [4.031, 14.306, 9.015], [3.066, 9.605, 6.29], [1.312, 6.04, 0.709], [7.222, 4.778, 12.599], [2.95, 11.685, 7.328], [13.525, 9.505, 5.306], [0.255, 11.83, 2.538], [12.662, 5.855, 5.041], [5.586, 0.105, 7.329], [6.147, 6.268, 14.08], [9.892, 11.851, 1.001], [10.993, 11.68, 8.362], [10.677, 3.493, 2.195], [5.918, 3.631, 9.059], [13.278, 3.38, 11.34], [4.965, 0.329, 4.104], [4.766, 6.657, 3.126], [4.011, 11.274, 3.289], [11.206, 3.171, 8.267], [13.236, 3.599, 5.575], [3.484, 3.296, 2.065], [9.584, 0.283, 7.491], [7.852, 11.997, 4.601], [8.549, 2.092, 10.727], [0.172, 9.449, 8.627], [1.964, 3.185, 9.984], [9.223, 8.923, 3.33], [7.345, 9.045, 1.911]], "Si": [[3.706, 4.746, 3.822], [2.201, 10.763, 1.988], [4.345, 13.383, 2.482], [6.804, 4.063, 4.187], [4.334, 5.263, 8.87], [8.913, 2.441, 3.118], [10.543, 5.909, 13.013], [10.207, 1.459, 9.376], [3.123, 1.404, 3.313], [12.086, 4.577, 9.834], [0.582, 3.481, 4.249], [0.864, 7.81, 13.812], [14.28, 9.7, 3.173], [13.971, 5.098, 12.674], [10.062, 14.091, 1.14]], "Sn": [[7.538, 11.624, 2.016], [5.158, 8.114, 9.78], [7.596, 13.535, 8.432], [9.284, 14.304, 11.868], [7.153, 10.858, 10.809], [12.432, 1.72, 2.733], [13.818, 12.007, 6.029], [7.529, 8.201, 13.179], [4.279, 2.069, 10.211]]}}, "structure_relaxed_by_dft": {"cubic_cell_side_angstrom": 14.629, "positions_angstrom": {"Se": [[3.99, 6.263, 10.998], [13.223, 12.697, 8.45], [1.54, 12.633, 10.288], [10.796, 6.141, 10.805], [7.966, 11.166, 8.339], [5.321, 7.001, 7.62], [4.642, 10.612, 10.226], [1.724, 1.728, 5.1], [8.546, 3.146, 5.306], [12.058, 6.605, 7.247], [1.638, 5.47, 4.482], [12.827, 8.68, 1.912], [12.359, 0.673, 5.157], [7.872, 9.814, 5.26], [7.011, 3.048, 2.131], [10.097, 8.03, 13.803], [9.262, 4.252, 13.793], [11.172, 10.455, 10.393], [5.96, 13.413, 0.865], [4.96, 1.925, 12.757], [6.94, 13.675, 11.067], [1.629, 13.017, 5.803], [11.64, 0.131, 10.85], [11.986, 13.026, 4.628], [13.734, 5.848, 8.716], [0.224, 7.095, 11.845], [13.738, 9.296, 14.464], [14.568, 2.97, 2.087], [3.883, 14.506, 12.986], [1.746, 8.733, 2.721], [2.023, 8.282, 8.006], [12.324, 14.575, 0.932], [2.449, 11.143, 14.339], [6.927, 6.307, 4.001], [4.894, 3.674, 5.421], [9.196, 0.16, 3.227], [12.472, 5.519, 14.378], [8.78, 0.602, 14.3], [9.728, 11.425, 11.961], [2.451, 14.485, 1.682], [0.371, 13.594, 12.171], [6.591, 10.563, 13.492], [7.744, 8.204, 10.616], [2.933, 8.93, 13.728], [1.684, 0.804, 12.512], [1.31, 4.328, 13.826], [2.496, 4.506, 8.044], [1.065, 10.382, 10.756], [4.159, 14.436, 9.093], [3.186, 9.696, 6.402], [1.277, 6.13, 0.764], [7.295, 4.847, 12.624], [2.942, 11.798, 7.333], [13.64, 9.564, 5.35], [0.221, 11.91, 2.544], [12.816, 5.9, 5.147], [5.732, 0.204, 7.419], [6.243, 6.314, 14.145], [9.955, 11.921, 1.17], [11.027, 11.744, 8.438], [10.737, 3.487, 2.263], [6.012, 3.706, 9.058], [13.446, 3.421, 11.464], [4.878, 0.27, 4.152], [4.755, 6.606, 3.08], [4.013, 11.339, 3.277], [11.394, 3.13, 8.397], [13.313, 3.605, 5.591], [3.481, 3.258, 2.041], [9.714, 0.277, 7.601], [7.636, 12.088, 4.593], [8.613, 2.065, 10.794], [0.209, 9.528, 8.724], [2.086, 3.246, 10.008], [9.098, 9.015, 3.474], [7.348, 9.118, 1.881]], "Si": [[3.68, 4.712, 3.8], [2.187, 10.845, 1.993], [4.348, 13.452, 2.47], [6.791, 4.041, 4.186], [4.427, 5.35, 8.93], [8.951, 2.44, 3.149], [10.628, 5.925, 13.085], [10.322, 1.446, 9.492], [3.084, 1.37, 3.286], [12.247, 4.584, 9.942], [0.535, 3.466, 4.23], [0.865, 7.876, 13.933], [14.362, 9.781, 3.202], [14.092, 5.154, 12.806], [10.096, 14.169, 1.192]], "Sn": [[7.521, 11.699, 2.004], [5.209, 8.201, 9.897], [7.69, 13.671, 8.552], [9.351, 14.394, 11.958], [7.21, 10.953, 10.894], [12.476, 1.692, 2.795], [13.888, 12.062, 6.072], [7.605, 8.271, 13.258], [4.394, 2.129, 10.231]]}}, "run_times": ["melt and quench on a learned NEP in LAMMPS, and an anneal on PET-MAD-S 1.6, 6 runs (100 atoms): 787 to 1,818 s each on 4 vCPUs (AMD EPYC, Intel Xeon).", "r²SCAN+rVV10 relaxation in VASP, 6 runs (100 atoms): 661 to 2,188 s each on 16 vCPUs (AMD EPYC).", "r²SCAN response to a field in VASP, 2 runs (100 atoms): 2,185 to 2,579 s each on 16 vCPUs (AMD EPYC).", "r²SCAN+rVV10 force constants in VASP, 2 runs (100 atoms): 715 to 790 s each on 16 vCPUs (AMD EPYC).", "r²SCAN+rVV10 elastic constants in VASP, 6 runs (100 atoms): 908 to 1,581 s each on 16 vCPUs (AMD EPYC).", "HSE06 levels in VASP, 4 runs (100 atoms): 181 to 250 s each on 16 vCPUs (AMD EPYC).", "r²SCAN optical spectrum in VASP, 4 runs (100 atoms): 663 to 875 s each on 16 vCPUs (AMD EPYC).", "r²SCAN response to a field in VASP, with no result, 2 runs: 99 to 142 s each on 16 vCPUs (AMD EPYC)."]}